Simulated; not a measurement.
{"formula": "SrSmCuSe2S", "space_group": "Cmcm", "property": "band gap", "method": {"name": "HSE06, without phonons or spin–orbit coupling", "program": "our DFT code", "known_error": "In our tests on 80 compounds of Cu or Ag, HSE06 missed the measured gap by 0.35 eV on average, and was usually too narrow."}, "notes": ["Real 4f levels can lie within the gap, and absorb light below it.", "Coordinates of k are in the reciprocal axes of the conventional cell.", "The remaining notes are on the crystal's structure and ground state.", "Sm is calculated as trivalent, with its 4f electrons held in the core, so their moment and levels are left out. Its PAW file is pslibrary's, regenerated with an added f projector that was set by agreement with VASP.", "Sm's empty 4f level may really lie below the conduction band, and narrow the gap."], "values": {"band_gap_eV": 1.83, "gap_type": "indirect", "valence_top_at": "Γ", "conduction_bottom_at": "zone-boundary point k = (0, 1, 0)", "least_direct_gap_eV": 2.21, "least_direct_gap_at": "zone-boundary point k = (0, 1, 0)"}, "structure": {"cell": {"a": 4.078, "b": 13.425, "c": 10.512}, "sites": [["Sr", "4c", 0, 0.2615, 0.25], ["Sm", "4a", 0, 0, 0], ["Cu", "4c", 0, 0.5254, 0.25], ["Se", "8f", 0, 0.3568, 0.5707], ["S", "4c", 0, 0.9282, 0.25]], "relaxed_in": "r²SCAN", "starting_structure": "a calculated one from the Open Quantum Materials Database"}, "ground_state": {"method": "r²SCAN", "program": "our DFT code", "energy_above_hull_meV_per_atom": 0, "band_gap_eV": 1.29, "magnetic_order_without_4f_moments": "none"}, "run_times": {"this_property": ["Our DFT code, HSE06 single point with band energies (12 atoms, 81 k-points, bands at 5 k-points): 6.6 min on 16 vCPUs (Intel Xeon)."]}}